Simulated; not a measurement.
{"formula": "Sc3N2S", "space_group": "P6_3/mmc", "property": "plasma frequency and Fermi velocity", "method": {"name": "r²SCAN", "program": "The DFT code and BoltzTraP2 26.3.1", "known_error": "In our tests on 28 metals, its plasma frequencies missed the measured ones by 13% in the median and were mostly too high, most of all in the magnets Fe and FeSn, at 1.7 and 2.6 times the measured."}, "notes": ["BoltzTraP2 interpolated the bands from 320 irreducible k-points. The sums over the Fermi surface are at 300 K, without spin–orbit coupling. The plasma frequency is Drude's, unscreened. All electrons are taken to have one mean free path λ, which isn't calculated. Correlations that make electrons heavier are left out."], "structure": {"cell": {"a": 3.302, "c": 16.915}, "sites": [["Sc", "2a", 0, 0, 0], ["Sc", "4f", "1/3", "2/3", 0.1447], ["N", "4f", "1/3", "2/3", 0.5784], ["S", "2b", 0, 0, 0.25]], "relaxed_in": "r²SCAN", "starting_structure": "a calculated one from the Open Quantum Materials Database"}, "values": {"plasma_frequency_eV": 3.48, "rms_fermi_velocity_1e5_m_per_s": 5.35, "resistivity_times_mean_free_path_1e-16_ohm_m2": 21.8, "lowest_plasma_frequency_eV": 0.71, "highest_plasma_frequency_eV": 4.23, "resistivity_times_mean_free_path_along_best_axis_1e-16_ohm_m2": 14.8, "resistivity_times_mean_free_path_along_worst_axis_1e-16_ohm_m2": 476}, "ground_state": {"method": "r²SCAN", "program": "dft", "energy_above_hull_meV_per_atom": 21, "magnetic_order": "none"}, "notes_on_the_results": {"notes": ["The plasma frequency is 4.23 eV in the ab plane and 0.71 along c, with a root mean square of 3.48. On their own k-mesh, these sums have 0.22 states per eV and atom at the Fermi level.", "The resistivity times λ is 14.8 × 10⁻¹⁶ Ω m² in the ab plane and 476 along c, with a harmonic mean of 21.8."]}, "run_times": {"this_property": ["r²SCAN single point with band energies (12 atoms, 432 k-points, bands at 48 k-points): 14 s on 4 vCPUs (AMD EPYC).", "r²SCAN single point with band energies, 4 runs (12 atoms, 432 k-points): from 8 s to 13 s (both of those: bands at 320 k-points) on 16 vCPUs (AMD EPYC), summing to 40 s.", "BoltzTraP2, band interpolation and Boltzmann transport, 3 runs (12 atoms, 3 bands): from 3 s (132 irreducible k-points) to 6 s (48 irreducible k-points) on 4 vCPUs (AMD EPYC), summing to 13 s.", "Together these used 12 vCPU-minutes."]}}